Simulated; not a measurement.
{"formula": "La2Cu4Ga3Ge", "space_group": "P-4m2", "property": "Bader charges", "method": {"name": "r²SCAN, with Bader's analysis of the density", "program": "our DFT code", "known_error": "In our tests on over 100 crystals, our DFT code's and VASP's mean charges of an element differed by 0.01 e in the median, and by about 0.3 e at most, in perchlorates, where our DFT code's match a calculation with all the electrons."}, "notes": ["Sites are numbered by element in the order of the structure's list, and are given only where an element's atoms differ by 0.05 e or more.", "A Bader charge is not an oxidation state: in a salt it's usually smaller, and in an alloy it also counts how the atoms share the space.", "Our own script averages the atoms' charges, and gives any maximum of the density on a bond between two like atoms of a non-metal or metalloid to those atoms.", "Electrons between the atoms, as in an electride, count as an atom's unless the density has a maximum there."], "values": {"mean_charges_e": {"La": 1.53, "Cu": -0.46, "Ga": -0.25, "Ge": -0.48}, "charges_of_unlike_sites_e": {"Cu1": -0.45, "Cu2": -0.43, "Cu3": -0.49, "Ga1": -0.11, "Ga2": -0.31}, "mean_basin_volumes_Å3": {"La": 21.8, "Cu": 16.3, "Ga": 18.0, "Ge": 19.9}}, "structure": {"cell": {"a": 4.279, "c": 9.986}, "sites": [["La", "2g", 0, 0.5, 0.2486], ["Cu", "1a", 0, 0, 0], ["Cu", "1b", 0.5, 0.5, 0], ["Cu", "2g", 0, 0.5, 0.6282], ["Ga", "1c", 0.5, 0.5, 0.5], ["Ga", "2g", 0, 0.5, 0.8756], ["Ge", "1d", 0, 0, 0.5]], "relaxed_in": "r²SCAN", "starting_structure": "a calculated one from the Alexandria database"}, "ground_state": {"method": "r²SCAN", "program": "our DFT code", "energy_above_hull_meV_per_atom": 49, "magnetic_order": "none"}, "run_times": {"this_property": ["Our DFT code, r²SCAN single point with Bader charges (10 atoms, 486 k-points): 64 s on 4 vCPUs (AMD EPYC)."]}}